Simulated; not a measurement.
{"formula": "BaMgSiS4", "space_group": "P2_1/m", "property": "large polarons", "method": {"name": "r²SCAN, by Fröhlich's model and Feynman's solution of it, from the band masses, the Born charges and the vibrations at Γ", "program": "dft", "known_error": "In our tests on six simple semiconductors and halides, the electrons' coupling lay within 20% of the value that follows from measurements in five (listed by Devreese, arXiv:cond-mat/0004497) and was half of it in CuCl (whose measured phonon we took from memory), and holes, edges of d or f bands and compounds of Pb, Bi or Po weren't tested."}, "notes": ["Masses are in electron masses, at the polar phonons' energy from each band edge, and α is the Fröhlich coupling. The model leaves out short-range forces, which can trap a carrier whatever its α.", "Here k is in the reciprocal vectors of the cell that is given.", "The remaining notes are on the crystal's structure and ground state.", "The gap in r²SCAN is typically 20 to 30% too narrow, by our tests."], "caution": "Some of these results are doubtful; see the notes after them.", "structure": {"cell": {"a": 6.072, "b": 6.831, "c": 8.38, "beta": 106.27}, "sites": [["Ba", "2e", 0.2471, 0.25, 0.067], ["Mg", "2e", 0.1663, 0.25, 0.5163], ["Si", "2e", 0.7777, 0.25, 0.684], ["S", "2e", 0.5357, 0.25, 0.4515], ["S", "2e", 0.6594, 0.25, 0.8971], ["S", "4f", 0.0191, 0.0123, 0.7105]], "relaxed_in": "r²SCAN", "starting_structure": "a calculated one from the Alexandria database"}, "values": {"electron_frohlich_coupling": 3.96, "electron_polaron_binding_meV": 110, "electron_polaron_mass_m_e": 3.3, "hole_frohlich_coupling": 4.15, "hole_polaron_binding_meV": 119, "hole_polaron_mass_m_e": null, "mean_longitudinal_polar_phonon_meV": 26}, "ground_state": {"method": "r²SCAN", "program": "dft", "energy_above_hull_meV_per_atom": 78, "magnetic_order": "none"}, "notes_on_the_results": {"notes": ["ε∞ is 4.56 and ε₀ is 14.4, and 1/ε∞ − 1/ε₀, as a mean over directions, is 0.146. The longitudinal polar modes that screen most lie between 9 and 72 meV. One mean stands for them only roughly.", "Electrons, at the zone-boundary point k = (0.5, 0, −0.5): the conductivity mass is 1.2, and α uses ⟨√m⟩² = 1.3. Summed over the polar modes, α is 3.96, and with a mean phonon of 26 meV the length √(ħ/2mω) is 10.7 Å. The polaron is bound by 110 meV, and its mass is 3.3. At 0.42 Å⁻¹ from this edge the band is still within 0.04 eV of it, where even the heaviest fitted mass would put it 0.26 eV away. So the band is flatter along that way than the model takes it to be, or has another valley there, and these carriers' values are rough. Another valley at the zone-boundary point k = (0.5, 0, 0), 0.11 eV further from the gap, is left out.", "Holes, at Γ: the conductivity mass is 1.0, and α uses ⟨√m⟩² = 1.6. Summed over the polar modes, α is 4.15, and with a mean phonon of 27 meV the length √(ħ/2mω) is 9.5 Å. The polaron is bound by 119 meV, and its mass is 12. With the band's anisotropy, the coupling is taken to add to the polaron's mass as α = 6.72 would in a round band. By direction and band, the masses run from about 0.39 to 5.0 or more, so one mass stands for them only roughly. The polaron's mass counts as no value, since at so strong a coupling it rises steeply with any error in α, and the carrier may trap itself."]}, "run_times": {"this_property": ["r²SCAN DFPT Γ-point phonons, permittivity and Born charges with their ground state (14 atoms, 30 k-points, further k-points of its own for the field's response): 48 s on 16 vCPUs (Intel Xeon).", "r²SCAN DFPT Γ-point phonons with their ground state (14 atoms, 120 k-points): 71 s on 16 vCPUs (Intel Xeon).", "r²SCAN single point with band energies, 2 runs (14 atoms, 30 k-points, bands at 105 k-points): 12 to 16 s each on 16 vCPUs (Intel Xeon).", "r²SCAN single point with band energies, 3 runs (14 atoms, 30 k-points): from 12 s (bands at 5 k-points) to 14 s (bands at 16 k-points) on 4 vCPUs (Intel Xeon), summing to 38 s.", "Together these used 42 vCPU-minutes."]}}